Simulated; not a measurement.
{"formula": "MgAg2Sb", "space_group": "I4/mmm", "property": "orbital make-up of the electronic states", "method": {"name": "r²SCAN, with Löwdin's projections of the states", "program": "our DFT code", "known_error": "In our tests on 61 crystals, our DFT code and VASP agreed within 0.05 eV on a centre and 1 point on a share nine times in ten, but another choice of orbitals often changes a share by 10 to 60% of itself, and typically moves a centre by 0.1 eV, or by 0.3 for an early metal's d and 0.7 for a metal's p."}, "notes": ["Our DFT code projects the states on free atoms' orbitals, made orthogonal by Löwdin's method, and our own script averages over energy, so counts and shares are approximate.", "A shell's centre is the mean energy of the middle 80% of its filled states, over all its element's atoms, and its marks are the means around their 10% and 90% points. Its count includes its share of the bonds, so a formally empty shell has one too.", "Energies are from the Fermi level, and states are counted down to −12 eV, or −17 for Sb 5s and Sb 5p. A shell may have gaps between its marks, so its centre is a mean and needn't be a level. Weight in a distant band can pull a mark far out, and the centre too.", "Densities of states are of both spins, and are converged to about 5%, except beside narrow peaks and in dips. Those at the Fermi level are averaged over about 0.1 eV, so beside a steep edge they take in its tail.", "These states are calculated without spin–orbit coupling, which would split Sb 5p."], "caution": "Some of these results are doubtful; see the notes after them.", "structure": {"cell": {"a": 4.234, "c": 8.926}, "sites": [["Mg", "2a", 0, 0, 0], ["Ag", "4d", 0, 0.5, 0.25], ["Sb", "2b", 0, 0, 0.5]], "relaxed_in": "r²SCAN", "starting_structure": "a calculated one from the Alexandria database"}, "values": {"filled_shells": {"Ag 4d": {"electrons_per_atom": 9.9, "centre_eV": -5.22, "lower_mark_eV": -6.1, "upper_mark_eV": -4.1}, "Sb 5s": {"electrons_per_atom": 1.8, "centre_eV": -9.63, "lower_mark_eV": -10.9, "upper_mark_eV": -3.3}, "Sb 5p": {"electrons_per_atom": 4.3, "centre_eV": -3.47, "lower_mark_eV": -6.4, "upper_mark_eV": -0.9}}, "states_at_the_fermi_level_per_eV_per_atom": 0.26, "mean_states_per_eV_per_atom_in_ranges_from_the_fermi_level": {"−1.5 to 0 eV": 0.29, "−0.3 to 0 eV": 0.32, "0 to 0.3 eV": 0.25, "0 to 1.5 eV": 0.27}, "shares_at_the_fermi_level_percent": {"Sb 5p": 33, "Ag 4d": 6, "Sb 5s": 4, "the rest": 56}, "states_at_the_fermi_level_per_eV_per_atom_of_its_element": {"Ag 4d": 0.033, "Sb 5s": 0.044, "Sb 5p": 0.34}}, "ground_state": {"method": "r²SCAN", "program": "our DFT code", "energy_above_hull_meV_per_atom": 138, "magnetic_order": "none"}, "notes_on_the_results": {"notes": ["Within 1.5 eV of the Fermi level the density of states, per eV and atom and averaged over about 0.1 eV, is highest (0.39) at −0.45 eV. Within 1.5 eV of the Fermi level it is lowest (0.19) at +0.50 eV.", "The rest of the states lies in shells that aren't named, such as most elements' outer s, or in no orbital, as between the atoms. At the Fermi level it is so large that the named shells are a poor description. Most metals' empty p shells aren't projected on, so their neighbours' counts and shares take in part of that weight."]}, "run_times": {"this_property": ["Our DFT code, r²SCAN single point with density of states (4 atoms, 9×9×9 k-mesh, 17×17×17 k-mesh for the density of states): 50 s on 4 vCPUs (Intel Xeon)."]}}